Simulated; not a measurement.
{"formula": "Cu2HgSnTe4", "space_group": "I-42m", "property": "point defect", "of": {"defect": "Cu vacancy"}, "method": {"name": "r²SCAN+rVV10 supercell at one k-point, searched from several starting structures in PBEsol, corrected for its size, and set against HSE06's band edges", "program": "VASP 6.6.1, with our DFT code for the band edges and the permittivity, and pydefect 0.10.1 for the correction", "known_error": "This sort of defect wasn't checked systematically, but donors' levels deeper than 0.1 eV were 0.4 eV from measured ones on average, and anion vacancies' 0.6 eV; formation energies were 0.5 eV off for Schottky and Frenkel pairs, nearly all in halides, and a like calculation of neutral oxygen vacancies was 0.8 eV off; those tests had no host whose gap r²SCAN closes."}, "notes": ["Charges from +1 to −1 were calculated, in a supercell of 48 atoms whose images lie 11.6 Å apart. There, at one mean-value k-point, away from Γ, VASP relaxed six defect structures with PBEsol, and then, with r²SCAN+rVV10, the best at each charge that the defect held. A relaxation stops, often at its first step in the second functional, once it is predicted to gain under 4 meV more in the first or 8 meV in the second, and that gain is counted. One that runs out of steps may have up to 50 meV left. The size correction (after Kumagai and Oba) uses a static permittivity of 13.0 to 14.7 by axis, from our DFT code's perturbation theory with r²SCAN. That functional gives this crystal next to no gap, so the permittivity is a rough one, from a coarse k-mesh that avoids the points of high symmetry, and with the response to a field in HSE06.", "The remaining notes are on the crystal's structure and ground state.", "r²SCAN+rVV10 puts Cu's and Ag's filled d levels too high, so such a compound's gap is typically 0.6 to 1.1 eV too narrow, and can close."], "caution": "Some of these results are doubtful; see the notes after them.", "structure": {"cell": {"a": 6.22, "c": 12.295}, "sites": [["Cu", "4d", 0, 0.5, 0.25], ["Hg", "2a", 0, 0, 0], ["Sn", "2b", 0, 0, 0.5], ["Te", "8i", 0.2476, 0.2476, 0.3574]], "relaxed_in": "r²SCAN+rVV10", "starting_structure": "a calculated one from the Materials Project"}, "values": {"host_band_gap_eV": 0.39, "stable_charges": [0, -1], "transition_levels": [{"charges": "0/-1", "above_valence_band_eV": 0.03, "below_conduction_band_eV": 0.36, "kind": "shallow acceptor"}], "formation_energy_with_fermi_level_at_valence_band_top_eV": {"0": 0.37, "-1": 0.39}, "formation_energy_with_fermi_level_in_mid_gap_eV": 0.2, "growth_for_these_energies": {"favours_the_defect": "most", "chemical_potentials_from_elements_at_0_K_eV": {"Cu": -0.15}, "in_equilibrium_with": ["solid HgTe from the Materials Project", "solid Cu₅Sn₂Te₇ from the Materials Project", "solid Sn₄Te₅ (structure by analogy)"]}, "opposite_growth": {"chemical_potentials_from_elements_at_0_K_eV": {"Cu": 0.0}, "in_equilibrium_with": ["elemental Cu"], "adds_to_formation_energy_eV": 0.15}}, "ground_state": {"method": "r²SCAN+rVV10", "program": "our DFT code", "energy_above_hull_meV_per_atom": 2, "magnetic_order": "none"}, "notes_on_the_results": {"notes": ["Aligned by the mean electrostatic potential, HSE06's valence-band top lies 0.36 eV below r²SCAN+rVV10's, and its conduction-band bottom 0.12 eV above r²SCAN+rVV10's, whose bands overlap by 0.10 eV with the supercell's settings. Since its bands meet or nearly do, r²SCAN+rVV10's edges needn't be the same states as HSE06's, so whatever rests on them is rough. Spin–orbit coupling is left out, and may narrow that gap by up to a few tenths of an eV. Unless it is said below, a deep level stays put while those edges move, so its depth changes by that edge's shift.", "The level (0/−1) is shallow: no deeper state of its hole was found by a search that began in PBEsol, and a hydrogen-like model with a calculated band mass of 0.36 free-electron masses binds it by roughly 0.025 eV.", "At a charge of −1, its 4 nearest Te (at first 2.57 Å away) move about 0.15 Å inwards.", "These energies put the crystal 2 meV per atom above its competing phases of other formulas, which is within the functional's error, so it is taken as level with them, which narrows the chemical potentials' range or fixes them.", "With so narrow a gap in r²SCAN the bands are far from parabolic, so the band mass is rough, and so is a shallow level's depth."]}, "run_times": {"this_property": ["Our DFT code, r²SCAN single point, 2 runs (8 atoms): 10 s (36 k-points) and 32 s (392 k-points) on 4 vCPUs (Intel Xeon).", "Our DFT code, r²SCAN single point with band energies, 2 runs (8 atoms, 200 k-points): 13 s (bands at 100 k-points) and 20 s (bands at 301 k-points) on 16 vCPUs (AMD EPYC).", "Our DFT code, r²SCAN single point with band energies, 2 runs (8 atoms): 13 s (75 k-points, bands at 4 k-points) and 23 s (200 k-points, bands at 7 k-points) on 4 vCPUs (Intel Xeon).", "Our DFT code, HSE06 single point with band energies, 2 runs (8 atoms, 75 k-points): 35 s (bands at 1 k-point) and 80 s (bands at 3 k-points) on 16 vCPUs (AMD EPYC).", "Our DFT code, HSE06 single point (8 atoms, 75 k-points): 46 s on 16 vCPUs (AMD EPYC).", "Our DFT code, r²SCAN DFPT permittivity and Born charges with their ground state, stopped by an error (8 atoms, 32 k-points): 15 s on 16 vCPUs (AMD EPYC).", "Our DFT code, HSE06 DFPT permittivity and Born charges with their ground state (8 atoms, 32 k-points): 32 min on 16 vCPUs (AMD EPYC).", "Our DFT code, r²SCAN DFPT Γ-point phonons with their ground state (8 atoms, 32 k-points): 43 min on 4 vCPUs (Intel Xeon).", "pydefect, finite-size charge corrections, 5 runs: 3 s each on 4 vCPUs (AMD EPYC), summing to 15 s.", "Its runs, timed or not, include those on the perfect crystal, and any on an element, but not those behind its hull of competing phases."]}}